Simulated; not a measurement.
{"material": "amorphous SiO₂/largely crystalline HfO₂ with an oxide layer of 75% Ba and 25% B", "family": "dipole layers between amorphous silica and largely crystalline hafnia", "design": {"dopant": "B", "codopant": "Ba", "share": 75}, "added_cations_1e14_per_cm2": {"B": 1.81, "Ba": 5.44}, "method": "Learned potentials made this structure. NEP89 quenched the two films, and PET-MAD relaxed them, and then, with every mass set to 25 u, melted the middle of the stack at 5000 K, held it at 3200 K for 4.5 ps, cooled it to 1400 K in 9 ps and then to 100 K, and relaxed it. r²SCAN at 500 eV (PAW, Γ point, dipole correction) then relaxed it for up to 12 steps, towards 0.12 eV/Å. Atoms tagged 0 stayed where the potentials put them, and those tagged 2 moved as one body. The undoped stacks' and crystalline oxides' values were calculated beforehand in the DFT code, with the same PAW files. A threshold shift is the vacuum step of a blank, which is the same stack with a layer of HfO₂, less this stack's.", "check_against_measurements": "This method missed its check: for six elements, differences between mean shifts were 0.32 V off, where 0.25 was allowed and predicting no change gives 0.44. That supports a large change's direction, and not its size. The other quantities are unchecked. No measured shift was compared for B. No measured shift was compared for Ba.", "limits": "There is no silicon channel, gate metal or fixed charge, and the layer was put at the interface by hand. The potentials have no explicit long-range electrostatics. PET-MAD's energies favour large dipoles more than r²SCAN's do, so it probably exaggerates differences between layers. The slab's free faces can set its gap. The melt's height is fixed by an assumed volume for each oxide, which the added thickness mostly repeats.", "note": "This is one small glass. Its step scatters from glass to glass by 0.6 to 1.2 V, depending on the layer, so only the mean of many is a prediction. A state's shares are as the DFT code divides it among the atoms, and another division would give other shares.", "zero_of_the_shifts": "The blank only adds HfO₂ to HfO₂, which should shift nothing, yet its vacuum step lies 0.26 ± 0.05 V from that of the stack with no layer, for an unknown cause. So the zero of these shifts is unsure by about that much, and those from the blank were mostly more negative than the measured ones.", "threshold_shift_of_all_cells_V": {"mean": -1.201, "standard_error": 0.093, "cells": 127, "mean_from_the_stack_with_no_layer": -0.94}, "r2SCAN": {"vacuum_step_hafnia_less_silica_eV": -2.331, "slab_gap_eV": 2.174, "highest_filled_state_shares": {"Si": 0.07, "O": 0.93, "Hf": 0.0, "Ba": 0.0, "B": 0.0}, "lowest_empty_state_shares": {"Si": 0.0, "O": 0.39, "Hf": 0.61, "Ba": 0.0, "B": 0.0}, "threshold_shift_V": 0.498, "largest_force_left_eV_per_angstrom": 0.088, "dopants": {"B": {"effective_coordination_number": 2.98, "oxygen_bond_angstrom": 1.371, "share_of_its_oxygens_on_Si": 0.17, "share_of_its_oxygens_on_Hf": 0.5}, "Ba": {"effective_coordination_number": 5.78, "oxygen_bond_angstrom": 2.72, "share_of_its_oxygens_on_Si": 0.7, "share_of_its_oxygens_on_Hf": 0.3}}, "Si_O_Si_bridges": 42, "oxygens_on_one_Si": 12, "O_O_bonds": 0}, "structure_from_the_learned_potentials": {"cell_angstrom": [10.5, 10.5, 30.0], "elements": "Si O O O O Si O Si O O O O O O O O Si O O O O Si Si O Si Si Si Si O O O O O O O O O Si O O O Si Si O O O Si O Si Si Si Si O O Si O O O O O O O Si Si O O Si Si O Si O O Hf O O O Hf O O Hf O Hf Hf Hf O O O Hf Hf Hf O O O O O O O O O O O Hf O Hf Hf O O O Hf Hf O Hf O Hf O O O O O Hf Hf O O O O O Hf O O O O Hf Hf O Hf O O O O O O O Hf Hf O O Ba B Ba O O O O Ba Ba O O Ba O Ba B", "tags": "11111001100110100000000001110111011111111100100110011011011010110000000121211111112121121212121212212222112111111121222221222111221221112222122211111111111111111", "positions_angstrom": [[7.516, 9.136, 12.271], [5.521, 3.839, 11.143], [6.269, 7.045, 17.706], [1.569, 9.184, 14.768], [4.159, 10.269, 10.763], [8.188, 0.898, 7.076], [1.486, 5.811, 5.427], [2.952, 0.66, 11.309], [1.366, 8.722, 17.381], [5.612, 6.841, 7.423], [10.018, 4.666, 8.686], [6.042, 3.084, 8.575], [7.268, 7.558, 15.297], [2.063, 1.444, 8.047], [8.483, 9.129, 10.87], [3.98, 1.221, 6.098], [5.26, 0.381, 6.669], [0.76, 6.857, 7.742], [5.217, 0.581, 8.27], [10.128, 4.132, 6.18], [8.543, 2.496, 7.402], [6.962, 6.324, 8.222], [1.515, 7.2, 6.336], [6.756, 0.891, 6.264], [4.861, 9.972, 9.378], [0.321, 5.689, 14.366], [9.57, 2.69, 10.643], [6.294, 8.153, 16.498], [9.312, 0.175, 6.102], [1.662, 0.168, 10.348], [8.137, 3.447, 10.349], [9.339, 6.379, 14.198], [3.102, 7.544, 6.55], [7.207, 0.195, 12.689], [3.366, 2.187, 11.044], [1.14, 0.829, 18.836], [6.252, 9.406, 9.936], [0.946, 8.251, 15.883], [8.685, 8.664, 13.381], [10.286, 1.702, 9.515], [6.664, 5.529, 9.628], [4.056, 3.458, 11.764], [1.259, 4.335, 6.14], [4.125, 8.691, 8.685], [0.952, 5.687, 12.853], [7.865, 5.227, 7.356], [2.407, 1.551, 6.417], [6.353, 8.078, 12.423], [8.744, 7.795, 14.75], [0.943, 5.465, 8.563], [9.067, 4.085, 7.435], [7.726, 9.16, 9.388], [4.841, 8.352, 15.888], [0.387, 9.993, 7.966], [8.187, 1.486, 13.174], [2.656, 0.218, 12.784], [1.448, 0.438, 5.721], [9.221, 1.686, 11.881], [2.91, 4.589, 11.587], [7.754, 7.709, 8.655], [9.147, 0.909, 14.334], [8.077, 10.421, 8.421], [6.556, 3.858, 9.794], [1.33, 4.889, 11.457], [0.643, 8.482, 5.783], [5.111, 9.277, 6.344], [0.287, 9.986, 6.343], [4.492, 8.036, 7.228], [2.027, 2.975, 5.683], [0.948, 0.635, 8.967], [1.867, 4.512, 7.643], [0.247, 3.687, 11.253], [8.459, 9.644, 23.035], [9.784, 8.457, 15.802], [4.578, 9.638, 24.521], [8.352, 2.693, 17.06], [2.279, 2.654, 19.061], [8.568, 7.988, 18.969], [6.103, 2.626, 20.671], [2.366, 9.635, 19.031], [3.912, 3.891, 18.694], [4.741, 7.864, 20.416], [0.625, 0.883, 24.132], [4.889, 0.936, 20.365], [7.344, 0.896, 22.751], [8.777, 6.089, 20.814], [6.383, 1.056, 18.798], [5.876, 0.89, 24.145], [9.736, 4.094, 16.925], [3.216, 6.129, 23.04], [3.472, 9.686, 20.888], [1.77, 9.631, 24.559], [6.587, 4.292, 18.812], [4.579, 6.132, 24.522], [3.274, 6.07, 20.835], [1.771, 6.128, 24.559], [9.182, 4.252, 18.994], [7.024, 6.144, 24.573], [1.774, 2.629, 24.558], [0.865, 6.484, 20.639], [4.629, 4.388, 22.557], [0.627, 7.881, 24.136], [4.625, 0.886, 22.56], [0.626, 4.381, 24.135], [7.534, 9.809, 18.987], [5.978, 9.458, 20.223], [4.582, 2.64, 24.514], [0.071, 4.279, 15.059], [7.67, 2.618, 19.177], [9.861, 7.926, 20.509], [4.628, 3.726, 15.632], [10.274, 0.806, 20.414], [3.532, 2.57, 20.883], [10.312, 4.356, 20.567], [9.872, 0.895, 22.548], [8.819, 2.588, 20.892], [9.876, 7.889, 22.552], [4.629, 7.88, 22.563], [9.829, 9.644, 24.506], [5.875, 4.391, 24.147], [8.462, 6.144, 23.04], [1.69, 4.684, 19.644], [7.347, 7.892, 22.755], [7.025, 2.642, 24.567], [7.021, 9.642, 24.564], [0.771, 9.375, 20.313], [5.01, 4.278, 20.285], [8.75, 9.684, 20.918], [2.098, 0.881, 22.744], [9.83, 6.139, 24.514], [0.822, 2.577, 20.595], [8.46, 2.645, 23.036], [3.215, 9.632, 23.042], [0.949, 3.208, 17.577], [7.695, 6.032, 18.788], [5.876, 6.222, 20.287], [9.873, 4.392, 22.551], [2.102, 7.879, 22.75], [7.346, 4.398, 22.756], [2.098, 4.38, 22.745], [8.953, 0.786, 18.885], [9.832, 2.64, 24.508], [5.878, 7.888, 24.149], [3.214, 2.632, 23.037], [3.582, 8.004, 18.855], [1.31, 5.801, 10.104], [10.38, 0.763, 16.477], [2.017, 5.808, 20.333], [6.136, 1.75, 15.78], [1.203, 6.646, 15.426], [4.29, 3.237, 13.352], [7.014, 9.516, 17.063], [4.6, 5.539, 14.078], [4.001, 8.408, 13.524], [3.862, 5.863, 16.851], [3.597, 0.848, 18.81], [8.805, 5.824, 17.132], [6.94, 5.38, 12.882], [7.329, 2.748, 13.616], [0.253, 10.059, 12.664], [4.48, 4.207, 14.373]]}, "structure_after_r2SCAN": {"cell_angstrom": [10.5, 10.5, 30.0], "elements": "Si O O O O Si O Si O O O O O O O O Si O O O O Si Si O Si Si Si Si O O O O O O O O O Si O O O Si Si O O O Si O Si Si Si Si O O Si O O O O O O O Si Si O O Si Si O Si O O Hf O O O Hf O O Hf O Hf Hf Hf O O O Hf Hf Hf O O O O O O O O O O O Hf O Hf Hf O O O Hf Hf O Hf O Hf O O O O O Hf Hf O O O O O Hf O O O O Hf Hf O Hf O O O O O O O Hf Hf O O Ba B Ba O O O O Ba Ba O O Ba O Ba B", "tags": "11111001100110100000000001110111011111111100100110011011011010110000000121211111112121121212121212212222112111111121222221222111221221112222122211111111111111111", "positions_angstrom": [[7.488, 9.024, 12.221], [5.545, 3.728, 11.049], [6.184, 6.676, 17.479], [1.506, 8.672, 14.475], [4.138, 10.168, 10.778], [8.188, 0.898, 7.076], [1.486, 5.811, 5.427], [2.934, 0.578, 11.304], [1.377, 8.411, 17.142], [5.612, 6.841, 7.423], [10.018, 4.666, 8.686], [6.075, 3.104, 8.454], [7.248, 7.169, 15.097], [2.063, 1.444, 8.047], [8.488, 9.071, 10.847], [3.98, 1.221, 6.098], [5.26, 0.381, 6.669], [0.76, 6.857, 7.742], [5.217, 0.581, 8.27], [10.128, 4.132, 6.18], [8.543, 2.496, 7.402], [6.962, 6.324, 8.222], [1.515, 7.2, 6.336], [6.756, 0.891, 6.264], [4.861, 9.972, 9.378], [0.284, 5.378, 14.249], [9.55, 2.637, 10.6], [6.243, 7.782, 16.262], [9.312, 0.175, 6.102], [1.649, 0.113, 10.326], [8.145, 3.43, 10.305], [9.367, 6.158, 13.97], [3.102, 7.544, 6.55], [7.186, 0.078, 12.664], [3.364, 2.074, 10.926], [1.079, 0.399, 18.66], [6.26, 9.424, 9.937], [0.906, 7.869, 15.695], [8.643, 8.521, 13.333], [10.271, 1.676, 9.469], [6.667, 5.514, 9.621], [4.079, 3.334, 11.625], [1.259, 4.335, 6.14], [4.125, 8.691, 8.685], [1.072, 5.484, 12.828], [7.865, 5.227, 7.356], [2.407, 1.551, 6.417], [6.33, 7.958, 12.326], [8.722, 7.52, 14.595], [0.943, 5.465, 8.563], [9.067, 4.085, 7.435], [7.726, 9.158, 9.374], [4.803, 8.031, 15.648], [0.387, 9.993, 7.966], [8.199, 1.356, 13.112], [2.617, 0.156, 12.778], [1.448, 0.438, 5.721], [9.182, 1.604, 11.8], [2.954, 4.48, 11.42], [7.754, 7.709, 8.655], [9.207, 0.739, 14.201], [8.077, 10.421, 8.421], [6.568, 3.828, 9.696], [1.37, 4.772, 11.383], [0.643, 8.482, 5.783], [5.111, 9.277, 6.344], [0.287, 9.986, 6.343], [4.492, 8.036, 7.228], [2.027, 2.975, 5.683], [0.948, 0.635, 8.967], [1.867, 4.512, 7.643], [0.265, 3.597, 11.195], [8.39, 9.182, 22.812], [9.748, 8.109, 15.703], [4.509, 9.175, 24.298], [8.217, 2.237, 16.87], [2.185, 2.228, 18.835], [8.505, 7.532, 18.739], [6.013, 2.184, 20.451], [2.309, 9.212, 18.829], [3.829, 3.444, 18.464], [4.669, 7.426, 20.2], [0.555, 0.42, 23.909], [4.818, 0.493, 20.137], [7.275, 0.433, 22.529], [8.698, 5.634, 20.601], [6.311, 0.601, 18.605], [5.807, 0.428, 23.923], [9.6, 3.631, 16.668], [3.147, 5.666, 22.818], [3.398, 9.243, 20.677], [1.7, 9.168, 24.336], [6.498, 3.86, 18.61], [4.51, 5.669, 24.3], [3.189, 5.599, 20.619], [1.702, 5.665, 24.337], [9.103, 3.831, 18.744], [6.955, 5.681, 24.35], [1.705, 2.166, 24.336], [0.79, 6.052, 20.382], [4.56, 3.925, 22.335], [0.558, 7.418, 23.914], [4.556, 0.423, 22.337], [0.557, 3.918, 23.912], [7.464, 9.366, 18.775], [5.903, 9.004, 20.005], [4.512, 2.177, 24.292], [-0.053, 3.939, 14.829], [7.577, 2.183, 18.955], [9.781, 7.471, 20.288], [4.567, 3.496, 15.488], [10.204, 0.36, 20.205], [3.448, 2.116, 20.658], [10.207, 3.909, 20.335], [9.802, 0.432, 22.325], [8.74, 2.165, 20.67], [9.807, 7.426, 22.33], [4.56, 7.417, 22.34], [9.76, 9.181, 24.283], [5.806, 3.928, 23.925], [8.393, 5.681, 22.818], [1.603, 4.222, 19.434], [7.278, 7.429, 22.532], [6.955, 2.179, 24.345], [6.952, 9.179, 24.342], [0.682, 8.922, 20.076], [4.916, 3.838, 20.048], [8.668, 9.221, 20.703], [2.029, 0.418, 22.521], [9.761, 5.676, 24.291], [0.731, 2.139, 20.385], [8.391, 2.182, 22.814], [3.146, 9.169, 22.819], [0.817, 2.754, 17.365], [7.594, 5.604, 18.528], [5.781, 5.789, 20.053], [9.804, 3.93, 22.329], [2.033, 7.416, 22.528], [7.277, 3.935, 22.534], [2.029, 3.917, 22.523], [8.88, 0.339, 18.69], [9.763, 2.178, 24.285], [5.808, 7.425, 23.927], [3.145, 2.169, 22.814], [3.48, 7.543, 18.664], [1.296, 5.796, 10.112], [10.288, 0.319, 16.352], [1.934, 5.352, 20.107], [5.969, 1.449, 15.549], [1.116, 6.234, 15.42], [4.282, 3.049, 13.205], [6.999, 9.115, 16.84], [4.554, 5.332, 13.952], [3.918, 8.058, 13.261], [3.736, 5.586, 16.676], [3.537, 0.4, 18.58], [8.622, 5.338, 16.849], [6.947, 5.203, 12.799], [7.334, 2.595, 13.606], [0.239, 9.872, 12.523], [4.447, 4.0, 14.238]]}, "run_times": ["melt and quench of 2 cells with the learned potential PET-MAD, 64 runs (161 atoms): 2,412 to 5,776 s each on 4 vCPUs (AMD EPYC, Intel Xeon).", "r²SCAN relaxation, 127 runs (161 atoms): 145 to 1,361 s each on 16 vCPUs (AMD EPYC, Intel Xeon).", "HSE06 single point, 4 runs (161 atoms): 415 to 1,049 s each on 16 vCPUs (AMD EPYC, Intel Xeon)."]}